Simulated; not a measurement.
{"what": "the N 1s XPS line, atom by atom", "series": ["the N 1s line in this stack, by the atom's bonds and depth, with typical atoms of the commonest and the most unlike bondings", "the N 1s line of N in each bonding at an interface, from that of the TaN electrode there, by the stack"], "stack": "amorphous Al₂O₃ between TaN(001) electrodes with 4.8 more O per nm²", "model": "The clean cell has 327 atoms and an area of 126 Å², with sides of 11.2 and 11.2 Å. It repeats the electrode and the oxide with no vacuum, so it's a shorted capacitor with two interfaces, whose outer planes of metal are 19.5 Å apart. The electrode is 5 atomic planes of stoichiometric rock-salt TaN(001). It has r²SCAN's lattice. The oxide has 6 O atoms beyond its formula for each interface. So thin a glass lies partly in layers along the electrodes. In r²SCAN this glass's bands lie about 0.4 eV higher in its middle than near its faces, which a charged defect feels. The learned potential PET-MAD melted the oxide and cooled it over 19 ps to its bulk's density, with springs that kept the electrode whole and the layers from mixing. r²SCAN took the lowest of 3 such stacks, tried 28 local disturbances on it (none of the last round lowered it by over 0.06 eV), and relaxed its atoms and period. It is one model, and a real interface has many structures. A barrier comes from a straight line through the oxide's inner potentials, extended towards the metal, though in a glass they can bend. ", "method": "XPS binding energies by ΔSCF in VASP 6.6.1, with plane waves to 420 eV and PAW potentials, in the meta-GGA r²SCAN, the meta-GGA LAK and the GGA PBEsol, each self-consistent. A binding energy is the total energy with one core electron taken from one atom, less the ground state's, with the atoms held. The valence electrons relax about the hole. The hole is spherical and has no spin, and the other core electrons are frozen, so there are no multiplets, spin–orbit splittings, satellites or widths. The structures were relaxed beforehand in our DFT code's r²SCAN. The runs have the one k-point (¼, ¼, 0), 0.2 eV of Gaussian smearing and no spin. The electron goes to the Fermi level, so the cell stays neutral. The hole's periodic images are removed by this study's own model of a Gaussian charge between grounded plates, with the oxide's calculated optical permittivity. The metal's electrons screen the hole, partly on its own atom, whose gain is counted in the bands within about 1 eV of the Fermi level. Holes are made only in the metal and within about 5.5 Å of it, since in so small a cell a further one and its images can pull the oxide's conduction band down to the Fermi level. The PAW files are Al_GW, N, O and Ta_sv_GW. Where mixing didn't settle, a run went on by direct minimisation, and any error from FEXCP is that first try's.", "known_errors": "Against measurements, this study's HSE06 values (r²SCAN's at metals) were off on average by 0.32 eV (28.4%) in 55 shifts of atoms at interfaces or defects (with the right sign in 50 of the 51 of 0.3 eV or more), 0.33 eV (12.1%) in 16 shifts between layers (with the right sign in 16 of the 16 of 0.3 eV or more) and 0.42 eV (42% of a typical shift of 1 eV) in 38 lines counted from another element's or from a metal's Fermi level. Our marks are 25% with nine right signs in ten for each of the first two groups, and 0.5 eV for the third. By those, the first misses. Without GeO₂'s values, whose miss led us to change Ge's PAW file, the first group was 0.29 eV (26.6%) off, and the first misses. 49 more measured values have no calculated one. A measured peak's assignment to a bonding is itself often inferred, and some were measured on another shell, as Ga's and Ge's 3d. As a test of the frozen core, HSE06's shifts between gas molecules were set against all-electron ΔSCF in PySCF: N 1s was, on average over 5 shifts, 0.07 eV (2%) off. The oxide's binding energies include this model's interface dipole, and are probably too high: against 18 measurements, such stacks' barriers for electrons in our DFT code's HSE06 were 0.8 eV off on average (25%) with oxidised interfaces and 1.3 eV (42%) with stoichiometric ones, mostly too low. In r²SCAN, in two stacks on Ru, a 4 × 4 mesh of k-points lowered the metal's line by 0.12 to 0.13 eV, which can be most of a metal atom's shift, and six of the oxide's by up to 0.06 eV (6% of a shift of 1 eV). In four stacks, twice the area moved eight of the oxide's lines by −0.07 to +0.12 eV. It raised most those whose hole draws part of an electron into the oxide, as happens where the barrier is low. ", "conventions": "A shift is positive where the binding energy is higher, and counts from a layer's mean line in the clean stack: N 1s from that of the electrode. A mean line is that of the layer's regular inner atoms, with their mean initial state and the mean screening of up to three of them. In the oxide they are those 3 to 5.5 Å from the metal, which screens them more than it would a thick film, and so unevenly that this zero is uncertain by a few tenths of an eV. A shift's initial-state part is that of the core's Kohn–Sham level in the ground state, and its final-state part is the rest, which comes from how the hole is screened. Each binding energy is calculated as a difference from the same line in a gas, and put on an absolute scale by the measured N 1s at 405.56 eV in NH₃ (as given in Huang, J. Chem. Theory Comput., 20, 7990, 2024). A shift uses no measured value. Bader charges are our DFT code's, in r²SCAN, without the hole. Atoms keep their numbers in the clean stack. A depth counts from the plane that divides two layers, which an interface's own atoms can lie on either side of.", "mean_lines": [{"line": "N 1s", "layer": "electrode", "inner_atoms": 13, "of_which_a_hole_counts_in_the_mean": 1, "shift_eV": "the zero", "N 1s binding energy from the Fermi level, eV": {"r²SCAN": 398.15, "LAK": 398.1, "PBEsol": 398.43}, "standard_deviation_of_their_initial_state_shifts_in_PBEsol_eV": 0.1}], "atoms_with_a_hole": [{"atom": "N120", "place": "in the electrode's outer plane at interface 1", "bonds_angstrom": {"Al200": 1.985, "Ta100": 2.195, "Ta123": 2.21, "Ta128": 2.211, "Ta110": 2.264, "Ta124": 2.278}, "bader_charge": -1.91, "N 1s shift, eV": {"r²SCAN": -0.48, "LAK": -0.49, "PBEsol": -0.46}, "parts_of_PBEsol's_shift_eV": {"initial_state": -0.61, "final_state": 0.15}, "N 1s binding energy from the Fermi level, eV": {"r²SCAN": 397.67, "LAK": 397.62, "PBEsol": 397.97}}, {"atom": "N16", "place": "in the electrode's outer plane at interface 2", "bonds_angstrom": {"Ta19": 2.065, "Ta24": 2.123, "Ta20": 2.185, "Ta6": 2.234, "Ta48": 2.259}, "bader_charge": -1.76, "N 1s shift, eV": {"r²SCAN": -0.17, "LAK": -0.13, "PBEsol": -0.22}, "parts_of_PBEsol's_shift_eV": {"initial_state": -0.26, "final_state": 0.04}, "N 1s binding energy from the Fermi level, eV": {"r²SCAN": 397.99, "LAK": 397.97, "PBEsol": 398.21}}, {"atom": "N17", "place": "in the electrode's outer plane at interface 2", "bonds_angstrom": {"Ta20": 2.167, "Ta49": 2.199, "Ta21": 2.217, "Ta24": 2.279, "Ta25": 2.321}, "bader_charge": -1.77, "N 1s shift, eV": {"r²SCAN": -0.68, "LAK": -0.68, "PBEsol": -0.69}, "parts_of_PBEsol's_shift_eV": {"initial_state": -0.66, "final_state": -0.03}, "N 1s binding energy from the Fermi level, eV": {"r²SCAN": 397.47, "LAK": 397.43, "PBEsol": 397.74}}, {"atom": "N60", "place": "4.4 Å into the electrode from the electrode's outer plane at interface 2", "bonds_angstrom": {"Ta42": 2.17, "Ta94": 2.173, "Ta72": 2.198, "Ta64": 2.216, "Ta71": 2.242, "Ta65": 2.269}, "bader_charge": -1.82, "N 1s shift, eV": {"r²SCAN": -0.01, "LAK": -0.01, "PBEsol": 0.0}, "parts_of_PBEsol's_shift_eV": {"initial_state": 0.0, "final_state": 0.0}, "N 1s binding energy from the Fermi level, eV": {"r²SCAN": 398.14, "LAK": 398.09, "PBEsol": 398.43}}], "agreement_of_the_functionals_on_those_shifts": {"margin": 0.1, "all methods": {"on_each_atom's_sign": {"agree": 3, "disagree": 0, "too_close_to_tell": 1}, "on_each_pair's_order": {"agree": 6, "disagree": 0}}, "LAK against r²SCAN": {"on_each_atom's_sign": {"agree": 3, "disagree": 0, "too_close_to_tell": 1}, "on_each_pair's_order": {"agree": 6, "disagree": 0}, "mean_difference": 0.0075, "mean_absolute_difference_as_percent_of_the_mean_size": 3.7, "mean_absolute_difference_in_changes_between_atoms_as_percent_of_their_mean_size": 6.5}, "PBEsol against r²SCAN": {"on_each_atom's_sign": {"agree": 3, "disagree": 0, "too_close_to_tell": 1}, "on_each_pair's_order": {"agree": 6, "disagree": 0}, "mean_difference": -0.0075, "mean_absolute_difference_as_percent_of_the_mean_size": 6.7, "mean_absolute_difference_in_changes_between_atoms_as_percent_of_their_mean_size": 9.9}}, "PBEsol's initial-state shifts of all the N atoms, with no hole": [{"layer": "electrode", "bonded_to": "five Ta and one Al", "atoms": 1, "mean_eV": -0.61}, {"layer": "electrode", "bonded_to": "five Ta", "atoms": 26, "mean_eV": -0.54, "range_eV": [-0.8, -0.17]}, {"layer": "electrode", "bonded_to": "six Ta", "atoms": 38, "mean_eV": 0.01, "range_eV": [-0.27, 0.26]}], "median minutes for one hole on 32 CPUs, with each functional starting from the last one's orbitals": {"PBEsol": 5.3, "r²SCAN": 4.4, "LAK": 4.0}, "run_times": ["single points of the ground state in VASP, in PBEsol, then r²SCAN, then LAK (327 atoms): 1,024 s on 32 vCPUs (Intel Xeon).", "single points with a core hole in VASP, in PBEsol, then r²SCAN, then LAK, 4 runs (327 atoms): 801 to 1,755 s each on 32 vCPUs (AMD EPYC, Intel Xeon)."]}